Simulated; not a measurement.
{"formula": "Pd6ZnAs2", "space_group": "C2/m", "property": "orbital make-up of the electronic states", "method": {"name": "r²SCAN, with Löwdin's projections of the states", "program": "our DFT code", "known_error": "In our tests on 61 crystals, our DFT code and VASP agreed within 0.05 eV on a centre and 1 point on a share nine times in ten, but another choice of orbitals often changes a share by 10 to 60% of itself, and typically moves a centre by 0.1 eV, or by 0.3 for an early metal's d and 0.7 for a metal's p."}, "notes": ["Our DFT code projects the states on free atoms' orbitals, made orthogonal by Löwdin's method, and our own script averages over energy, so counts and shares are approximate.", "A shell's centre is the mean energy of the middle 80% of its filled states, over all its element's atoms, and its marks are the means around their 10% and 90% points. Its count includes its share of the bonds, so a formally empty shell has one too.", "In our tests against measurement (in arXiv:1505.05245 and arXiv:2007.11150), r²SCAN put the d states of Zn and Cd 1.6 to 3.2 eV too high.", "Energies are from the Fermi level, and states are counted down to −12 eV, or −17 for Zn 3d, As 4s and As 4p. A shell may have gaps between its marks, so its centre is a mean and needn't be a level. Weight in a distant band can pull a mark far out, and the centre too.", "Densities of states are of both spins, and are converged to about 5%, except beside narrow peaks and in dips. Those at the Fermi level are averaged over about 0.1 eV, so beside a steep edge they take in its tail.", "The rest of the states lies in shells that aren't named, such as most elements' outer s, or in no orbital, as between the atoms. Most metals' empty p shells aren't projected on, so their neighbours' counts and shares take in part of that weight."], "values": {"filled_shells": {"Pd 4d": {"electrons_per_atom": 9.3, "centre_eV": -2.89, "lower_mark_eV": -5.0, "upper_mark_eV": -1.2}, "Zn 3d": {"electrons_per_atom": 10.0, "centre_eV": -7.55, "lower_mark_eV": -7.7, "upper_mark_eV": -6.7}, "As 4s": {"electrons_per_atom": 1.7, "centre_eV": -11.46, "lower_mark_eV": -13.1, "upper_mark_eV": -2.1}, "As 4p": {"electrons_per_atom": 3.4, "centre_eV": -4.77, "lower_mark_eV": -7.0, "upper_mark_eV": -0.8}}, "states_at_the_fermi_level_per_eV_per_atom": 0.41, "mean_states_per_eV_per_atom_in_ranges_from_the_fermi_level": {"−1.5 to 0 eV": 0.9, "−0.3 to 0 eV": 0.5, "0 to 0.3 eV": 0.37, "0 to 1.5 eV": 0.35}, "shares_at_the_fermi_level_percent": {"Pd 4d": 50, "As 4p": 24, "As 4s": 6, "the rest": 19}, "states_at_the_fermi_level_per_eV_per_atom_of_its_element": {"Pd 4d": 0.31, "Zn 3d": 0.009, "As 4s": 0.11, "As 4p": 0.45}}, "structure": {"cell": {"a": 13.161, "b": 4.311, "c": 5.162, "beta": 112.01}, "sites": [["Pd", "4i", 0.1139, 0, 0.5393], ["Pd", "4i", 0.2181, 0, 0.1415], ["Pd", "4i", 0.4449, 0, 0.1956], ["Zn", "2a", 0, 0, 0], ["As", "4i", 0.349, 0, 0.6699]], "relaxed_in": "r²SCAN", "starting_structure": "a calculated one from the Alexandria database"}, "ground_state": {"method": "r²SCAN", "program": "our DFT code", "energy_above_hull_meV_per_atom": 116, "magnetic_order": "none"}, "notes_on_the_results": {"notes": ["Within 1.5 eV of the Fermi level the density of states, per eV and atom and averaged over about 0.1 eV, is highest (1.82) at −1.45 eV. Within 1.5 eV of the Fermi level it is lowest (0.31) at +0.45 eV."]}, "run_times": {"this_property": ["Our DFT code, r²SCAN single point with density of states (9 atoms, 648 k-points, 3,584-point k-mesh for the density of states): 48 s on 16 vCPUs (AMD EPYC)."]}}